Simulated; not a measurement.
{"material": "amorphous Zr₅₀La₂₉Hf₂₁ oxide", "family": "amorphous high-κ oxides", "design": {"base": "Zr", "second": "Hf", "second_percent": 21, "third": "La", "third_percent": 29, "fourth": null, "fourth_percent": 0, "nitrogen": 0}, "nominal_atomic_percent": {"Hf": 7.36, "La": 10.16, "O": 64.97, "Zr": 17.51}, "method": "One cell of this glass, which learned potentials quenched from the melt and DFT then relaxed. One cell's values scatter about the glass's. Springs kept the hot anions from pairing. So fast a quench leaves more disorder than a real glass has, and the composition may really crystallise or unmix. VASP then calculated the cells in r²SCAN+rVV10 at one k-point, without spin. A cell counts as relaxed if no force is over 0.15 eV/Å. A learned potential proposes how the ions follow a strain or a field, and directions in which it slides are pinned. That can leave one cell's modulus a fifth too high. The moduli are Voigt's averages, an upper bound. Neighbours are counted within 1.32 times the cation's usual distance to its three nearest anions, and their means are over the cations. The mean bond length averages each kind of bond's median. The formation energy is from the elements' crystals and molecules, whose runs had their own cutoff and k-meshes, with no correction. The electrons' responses are plain r²SCAN's. The spectrum is of independent electrons on a finer mesh, with the empty bands raised by HSE06's shift. Tauc's line is fitted where α is 30,000 to 200,000 per cm, and no gap is given where it ends well below the cells' lowest transitions. The index is at 633 nm, from ε∞ in a finite field, with that spectrum's dispersion.", "check_against_measurements": {"summary": "Against measurements on dense films and bulk glasses of oxides and oxynitrides, this method's mean error, and its root-mean-square error in a change, were: density 1% low and 5% (45 cases); Young's modulus 18% low and 21% (29 cases); index 1% high and 3% (34 cases); dielectric constant κ 3% low and 37% (76 cases); Tauc gap 13% low and 23% (31 cases, and 1 with no value). Over amorphous materials of all sorts, they were 1% high and 2% for 50 bond lengths, and 1% high and 13% for 53 coordination numbers. No formation energy or thermal conductivity was compared.", "properties": {"density": {"bar": "met", "least_change_taken_as_resolved": "12%"}, "Young's modulus": {"bar": "missed, with an error in a change of 21% (23% among films), against a bar of 11% and 64% for predicting no change", "least_change_taken_as_resolved": "26%"}, "refractive index": {"bar": "missed, with an error in a change of 4.1% among films, against a bar of 3.5% and 19% for predicting no change", "least_change_taken_as_resolved": "7%"}, "dielectric constant κ": {"bar": "missed, with an error in a change of 37% (45% among films), against a bar of 15% and 90% for predicting no change", "least_change_taken_as_resolved": "57%"}, "Tauc gap": {"bar": "missed, with an error in a change of 23%, against a bar of 9% and 39% for predicting no change", "least_change_taken_as_resolved": "26%"}, "mean bond length": {"bar": "missed, with an error in a change of 2.7% among films, against a bar of 2% and 22% for predicting no change", "least_change_taken_as_resolved": "4%"}, "mean coordination number": {"bar": "missed, with an error in a change of 13% (15% among films), against a bar of 10% and 69% for predicting no change", "least_change_taken_as_resolved": "17%"}}}, "known_limit": "In the comparison with measurements, five of nine films with much La or Zr had a calculated κ of 1.6 to 1.8 times the measured one, though two of LaLuO₃ had a third too little. So a rise in κ that comes from adding either may not be real.", "atoms_in_the_cell": {"Hf": 7, "La": 10, "O": 63, "Zr": 17}, "density_g_per_cm3": 6.408, "youngs_modulus_gpa": 122.03, "mean_coordination": 6.618, "mean_bond_length_angstrom": 2.252, "formation_energy_ev_per_atom": -3.713, "static_dielectric_constant": 21.975, "refractive_index": 2.108, "tauc_gap_ev": 5.153, "bulk_modulus_gpa": 110.589, "shear_modulus_gpa": 46.361, "electronic_dielectric_constant": 4.303, "hse06_gap_between_levels_at_gamma_ev": 4.963, "failures": [], "structure_from_the_learned_potential": {"cubic_cell_side_angstrom": 11.062, "positions_angstrom": {"Hf": [[2.839, 10.561, 9.275], [4.826, 9.509, 0.887], [3.417, 1.968, 0.985], [1.088, 6.72, 7.537], [10.686, 8.597, 10.677], [10.893, 9.814, 7.864], [6.148, 2.279, 4.099]], "La": [[2.482, 7.538, 3.026], [4.426, 5.867, 6.145], [8.587, 7.031, 7.042], [1.33, 5.022, 0.769], [8.647, 3.337, 1.037], [10.902, 3.842, 8.978], [6.129, 10.364, 6.836], [9.497, 6.999, 2.303], [5.19, 5.276, 1.501], [2.786, 3.733, 4.03]], "O": [[10.244, 1.871, 2.226], [8.825, 8.105, 0.273], [6.962, 4.583, 0.008], [4.119, 9.743, 7.871], [6.905, 9.413, 4.678], [1.914, 1.401, 2.352], [4.328, 5.162, 8.748], [6.771, 3.774, 2.835], [3.268, 3.811, 1.844], [6.185, 9.977, 10.343], [5.84, 3.072, 8.644], [8.86, 2.869, 8.354], [7.74, 1.473, 10.896], [9.102, 6.219, 4.87], [0.182, 3.24, 5.229], [7.201, 8.642, 7.966], [4.06, 7.98, 4.97], [3.227, 6.268, 0.436], [1.849, 5.705, 5.801], [10.5, 0.799, 7.772], [4.039, 1.162, 8.941], [0.416, 7.345, 0.959], [1.776, 10.845, 7.339], [5.546, 3.859, 5.212], [6.417, 1.381, 5.874], [0.977, 8.552, 6.529], [1.067, 9.597, 9.514], [10.468, 1.816, 10.498], [2.45, 1.619, 5.144], [0.185, 7.467, 4.049], [9.403, 9.992, 9.384], [10.851, 10.121, 0.925], [7.14, 6.478, 2.82], [1.161, 5.2, 3.157], [1.632, 5.89, 9.28], [3.088, 7.409, 7.614], [4.79, 2.9, 10.855], [10.62, 5.483, 7.007], [6.449, 6.639, 5.297], [10.672, 0.588, 4.926], [10.254, 4.608, 11.02], [9.499, 4.356, 3.272], [9.62, 9.312, 6.308], [4.734, 7.701, 2.014], [9.48, 9.283, 3.234], [1.884, 2.904, 7.753], [4.842, 0.509, 0.694], [4.087, 5.728, 3.689], [7.161, 0.829, 8.373], [7.108, 4.911, 7.261], [1.799, 9.751, 4.43], [3.419, 9.884, 2.293], [2.226, 0.619, 10.92], [5.628, 7.024, 10.134], [2.211, 3.198, 10.52], [6.572, 9.405, 2.059], [3.544, 8.959, 10.425], [8.205, 3.197, 5.245], [7.85, 1.232, 3.402], [4.492, 1.705, 3.141], [8.016, 6.458, 9.226], [4.211, 10.582, 5.276], [10.606, 7.776, 8.602]], "Zr": [[10.867, 9.361, 4.747], [3.549, 6.95, 9.686], [6.478, 5.166, 9.266], [9.025, 0.95, 9.3], [5.842, 7.856, 3.732], [3.556, 3.172, 9.054], [7.317, 8.322, 9.9], [3.096, 0.19, 3.752], [7.211, 2.827, 7.15], [1.0, 1.57, 6.444], [2.995, 9.23, 6.28], [7.827, 10.315, 3.205], [9.766, 2.284, 4.118], [10.996, 5.343, 4.843], [5.913, 1.231, 10.09], [0.435, 0.852, 0.919], [7.486, 5.023, 4.385]]}}, "structure_relaxed_by_dft": {"cubic_cell_side_angstrom": 11.044, "positions_angstrom": {"Hf": [[2.828, 10.55, 9.245], [4.824, 9.507, 0.87], [3.435, 1.962, 1.005], [1.11, 6.707, 7.528], [10.685, 8.574, 10.673], [10.868, 9.788, 7.858], [6.13, 2.268, 4.085]], "La": [[2.476, 7.535, 2.982], [4.44, 5.866, 6.151], [8.584, 7.011, 7.032], [1.345, 4.993, 0.792], [8.624, 3.309, 1.046], [10.869, 3.858, 8.986], [6.123, 10.34, 6.8], [9.49, 6.934, 2.289], [5.197, 5.285, 1.494], [2.813, 3.732, 4.035]], "O": [[10.235, 1.849, 2.229], [8.832, 8.067, 0.278], [6.958, 4.564, 0.0], [4.115, 9.748, 7.84], [6.885, 9.425, 4.622], [1.908, 1.429, 2.349], [4.326, 5.169, 8.733], [6.742, 3.765, 2.827], [3.308, 3.816, 1.855], [6.157, 9.976, 10.285], [5.815, 3.07, 8.631], [8.843, 2.886, 8.342], [7.721, 1.463, 10.873], [9.093, 6.191, 4.858], [0.149, 3.224, 5.254], [7.183, 8.624, 7.94], [4.078, 7.989, 4.982], [3.21, 6.292, 0.472], [1.882, 5.667, 5.813], [10.471, 0.789, 7.768], [4.026, 1.17, 8.919], [0.449, 7.345, 0.991], [1.758, 10.822, 7.329], [5.481, 3.843, 5.19], [6.389, 1.384, 5.867], [0.967, 8.524, 6.513], [1.063, 9.591, 9.505], [10.436, 1.839, 10.476], [2.428, 1.625, 5.135], [0.193, 7.416, 4.061], [9.363, 9.952, 9.374], [10.817, 10.13, 0.903], [7.129, 6.464, 2.815], [1.156, 5.157, 3.16], [1.638, 5.867, 9.277], [3.087, 7.42, 7.62], [4.772, 2.897, 10.83], [10.613, 5.484, 6.999], [6.459, 6.644, 5.299], [10.64, 0.567, 4.931], [10.22, 4.633, 0.015], [9.465, 4.323, 3.27], [9.596, 9.274, 6.306], [4.733, 7.72, 2.001], [9.464, 9.212, 3.219], [1.85, 2.898, 7.769], [4.861, 0.514, 0.699], [4.127, 5.773, 3.677], [7.16, 0.833, 8.337], [7.067, 4.913, 7.226], [1.785, 9.716, 4.401], [3.397, 9.883, 2.262], [2.248, 0.602, 10.912], [5.624, 7.013, 10.125], [2.192, 3.17, 10.53], [6.585, 9.388, 1.992], [3.542, 8.951, 10.389], [8.154, 3.179, 5.235], [7.836, 1.237, 3.391], [4.479, 1.683, 3.119], [8.013, 6.453, 9.212], [4.194, 10.576, 5.254], [10.612, 7.757, 8.609]], "Zr": [[10.834, 9.319, 4.736], [3.545, 6.949, 9.688], [6.471, 5.165, 9.247], [9.007, 0.943, 9.279], [5.829, 7.848, 3.729], [3.544, 3.173, 9.047], [7.332, 8.332, 9.879], [3.064, 0.188, 3.743], [7.187, 2.815, 7.14], [0.979, 1.575, 6.442], [2.984, 9.22, 6.264], [7.839, 10.295, 3.137], [9.734, 2.26, 4.11], [10.987, 5.318, 4.849], [5.9, 1.221, 10.064], [0.448, 0.874, 0.894], [7.462, 5.013, 4.386]]}}, "run_times": ["melt and quench on the learned potential PET-MAD-S 1.6 (with VASP's single points, to correct its pressure), 6 runs (97 to 103 atoms): 8,576 to 9,511 s each on 4 vCPUs (AMD EPYC).", "r²SCAN+rVV10 relaxation in VASP, 6 runs (97 to 103 atoms): 381 to 1,513 s each on 16 vCPUs (AMD EPYC, Intel Xeon).", "r²SCAN response to a field in VASP, 4 runs (97 to 103 atoms): 2,295 to 3,594 s each on 16 vCPUs (AMD EPYC).", "r²SCAN+rVV10 force constants in VASP, 4 runs (97 to 103 atoms): 618 to 905 s each on 16 vCPUs (AMD EPYC, Intel Xeon).", "r²SCAN+rVV10 elastic constants in VASP, 6 runs (97 to 103 atoms): 1,549 to 3,043 s each on 16 vCPUs (AMD EPYC, Intel Xeon).", "HSE06 levels in VASP, 4 runs (97 to 103 atoms): 376 to 631 s each on 16 vCPUs (AMD EPYC, Intel Xeon).", "r²SCAN optical spectrum in VASP, 4 runs (97 to 103 atoms): 767 to 1,223 s each on 16 vCPUs (AMD EPYC, Intel Xeon)."]}